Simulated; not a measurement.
{"formula": "NiCr2O4", "space_group": "Fd-3m", "property": "relaxed structure and ground state", "method": {"name": "revPBE+D3", "program": "dft", "in_general": "The crystal is relaxed with density functional theory in a plane-wave PAW code, using revPBE+D3, with spin. That is revPBE, a GGA functional, with the D3(BJ) correction for dispersion forces. DFT starts from a learned potential's guess (PET-MAD or PET-OMat) where that lies near the starting structure, and from the starting structure too where the guess goes far. A few collinear magnetic orders are tried wherever a moment survives, and the relaxation keeps the starting symmetry unless such an order lowers it. All this is at 0 K, for perfectly ordered crystals, without zero-point energy, spin–orbit coupling or a Hubbard U.", "caveats": ["The ground state's runs didn't search the filling of the open d or f shell, so a state of lower energy, perhaps with a gap, may have been missed."]}, "caution": "Some of these results are doubtful; see the notes after them.", "values": {"volume_Å3_per_atom": 10.25, "density_g_per_cm3": 5.25, "formation_energy_eV_per_atom": -1.51, "band_gap_eV": 0.0, "magnetic_order": "ferrimagnetic", "net_spin_moment_μB_per_formula_unit": 4.0, "largest_atomic_spin_moment_μB": 2.3}, "structure": {"origin_choice": 2, "cell": {"a": 8.309}, "sites": [["Ni", "8a", 0.125, 0.125, 0.125], ["Cr", "16d", 0.5, 0.5, 0.5], ["O", "32e", 0.2621, 0.2621, 0.2621]], "relaxed_in": "revPBE+D3", "starting_structure": "a measured one from the Crystallography Open Database", "before_relaxation": {"space_group": "Fd-3m", "origin_choice": 2, "cell": {"a": 8.309}, "sites": [["Ni", "8a", 0.125, 0.125, 0.125], ["Cr", "16d", 0.5, 0.5, 0.5], ["O", "32e", 0.2615, 0.2615, 0.2615]]}}, "measured": ["Measured at 302 K: a = 8.309 Å (Ueno et al., Acta Crystallographica C, 1999; COD 2009226). The relaxed volume is the same. In the measured cell, the relaxed fractional coordinates put every atom within 0.01 Å of its measured place."], "notes_on_the_results": {"notes": ["Relaxed NiCr₂O₄: space group Fd-3m, 14 atoms in the primitive cell, 10.25 Å³ per atom, 5.25 g/cm³", "Neighbours: Ni has 4 O at 1.97 Å [NiO₄ tetrahedron]. Cr has 6 O at 1.98 Å [CrO₆ octahedron, angles 84 to 96°]. O has 1 Ni at 1.97 Å and 3 Cr at 1.98 Å. The shortest Cr–Cr distance is 2.94 Å, Ni–Cr 3.44 Å and Ni–Ni 3.60 Å.", "Formation energy: −1.510 eV per atom, from ferromagnetic fcc Ni (space group Fm-3m), antiferromagnetic bcc Cr (space group Im-3m) and O₂ molecules.", "D3's coefficients for Ni aren't steady in this crystal. As its lengths go from 85% to 102%, their change moves D3's energy by 52 meV per atom, by the program s-dftd3. In our tests of HSE06+D3, crystals in which it moved by over 8 meV per atom typically came out 2% larger in volume than in r²SCAN+rVV10, and others 3% smaller. So this cell and its energy may be false.", "Magnetism: undecided, since the lowest states are too close to rank with confidence. One has a net moment of 1.0 μB per formula unit, and the results here are for another, which is ferrimagnetic, with a net moment of 4.00 μB per formula unit (μ₀M = 0.650 T). Spins are parallel out to 2.94 Å, and opposed in all of the Cr–Ni pairs at 3.44 Å and in none of the Ni–Ni pairs at 3.60 Å. The moments within atomic spheres, whose radii are about 0.4 of each atom's shortest bond and so grow with it, are Ni −1.28, Cr 2.30, O −0.06 μB.", "This is the lowest state found from 19 collinear starts. On the structure to which parallel spins first relaxed, rougher runs with fewer k-points give the states these energies in meV per Ni or Cr atom, by the share of pairs that are opposed: this order (none of Cr–Cr at 2.94 Å, all of Cr–Ni at 3.45 Å and none of Ni–Ni at 3.61 Å), −187; half of Cr–Cr at 2.94 Å, 3/4 of Cr–Ni at 3.45 Å and none of Ni–Ni at 3.61 Å, −177; 2/3 of Cr–Cr at 2.94 Å, half of Cr–Ni at 3.45 Å and half of Ni–Ni at 3.61 Å, −153; parallel, 0. With each relaxed and with the full k-points, this state lies 162 meV per Ni or Cr atom below parallel spins. The list leaves out further states, from −147 up.", "Parallel spins gain 26 meV per Ni or Cr atom on leaving the crystal's symmetry, under which the electrons share a degenerate level's orbitals equally. That comes from filling some of those orbitals rather than others, together with the distortion, and mostly from the filling if the atoms hardly move. The comparison of the orders allows for it.", "Band gap (revPBE+D3): none, so it is a metal. The density of states at the Fermi level, averaged over about 0.1 eV, is 0.63 per eV per atom. Its spin polarisation is 100%, in favour of the majority spin. It is a half-metal: the minority spin has a gap of 1.69 eV, with the Fermi level 1.12 eV above the gap's lower edge."], "on_the_method": {"caveats": ["D3's coefficients for Ni aren't steady in this crystal. As its lengths go from 85% to 102%, their change moves D3's energy by 52 meV per atom, by the program s-dftd3. In our tests of HSE06+D3, crystals in which it moved by over 8 meV per atom typically came out 2% larger in volume than in r²SCAN+rVV10, and others 3% smaller. So this cell and its energy may be false.", "D3's coefficients change steeply with this crystal's size, which may have given it a false cell, energy, modulus or magnetic order."]}}, "run_times": {"this_calculation": ["revPBE+D3 single point, 14 runs: from 6 s (14 atoms, 4×4×4 k-mesh, spin-polarised) to 36 s (28 atoms, 64 k-points, spin-polarised, light settings) on 4 vCPUs (Intel Xeon), summing to 3.7 min.", "revPBE+D3 single point, 2 runs (spin-polarised): 8 s (28 atoms, 64 k-points, light settings) and 8 s (14 atoms, 676 k-points) on 16 vCPUs (AMD EPYC).", "revPBE+D3 relaxation, 5 runs (spin-polarised): from 6 s (14 atoms, 7×7×7 k-mesh, 7 steps) to 29 s (28 atoms, 64 k-points, 8 steps) on 16 vCPUs (AMD EPYC), summing to 66 s.", "revPBE+D3 single point, 8 runs (14 atoms, spin-polarised): from 12 s (5×5×5 k-mesh, light settings) to 32 s (9×9×9 k-mesh) on 4 vCPUs (Intel Xeon), summing to 2.5 min.", "revPBE+D3 relaxation (14 atoms, 320 k-points, spin-polarised, 8 steps): 57 s on 16 vCPUs (Intel Xeon).", "revPBE+D3 single point with band energies (14 atoms, 9×9×9 k-mesh, bands at 68 k-points, spin-polarised): 11 s on 16 vCPUs (AMD EPYC).", "revPBE+D3 single point with band energies (14 atoms, 9×9×9 k-mesh, bands at 2 k-points, spin-polarised): 11 s on 4 vCPUs (AMD EPYC).", "s-dftd3, D3 dispersion energies at several volumes (14 atoms): 1 s on 4 vCPUs (AMD EPYC).", "Together these used 66 vCPU-minutes."]}}